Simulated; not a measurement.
{"formula": "Ru2Ge3", "space_group": "Pbcn", "property": "point defect", "of": {"defect": "Al on Ge's site", "site": ["Ge", "8d", 0.1749, 0.0666, 0.5878]}, "method": {"name": "r²SCAN supercell at one k-point, searched from several starting structures in PBEsol, corrected for its size, and set against HSE06's band edges, with the energies of the states that are stable or nearly so from a larger supercell of 160 atoms", "program": "VASP 6.6.1, with our DFT code for the band edges and the permittivity, and pydefect 0.10.1 for the correction", "known_error": "Twenty-four acceptors' levels were 0.26 eV from measured ones on average, and mostly too deep; formation energies were 0.5 eV off for Schottky and Frenkel pairs, nearly all in halides, and a like calculation of neutral oxygen vacancies was 0.8 eV off; those tests had no larger supercell, with which 21 acceptors' error fell from 0.22 to 0.16 eV."}, "notes": ["This method can miss carriers that trap themselves on low-spin Co in its oxides, so it may miss one on Ru here, and a shallow level may in truth be deep.", "Only the nearest neighbours are listed, so longer bonds may be left out. An element's sites are numbered in the order in which the structure lists them.", "The remaining notes are on the crystal's structure and ground state.", "In an intermetallic compound, boride, carbide or silicide of a transition metal, the gap in r²SCAN can be too wide as well as too narrow."], "values": {"host_band_gap_eV": 0.87, "stable_charges": [0, -1], "transition_levels": [{"charges": "0/-1", "above_valence_band_eV": 0.0, "below_conduction_band_eV": 0.87, "kind": "shallow acceptor"}], "formation_energy_with_fermi_level_at_valence_band_top_eV": {"0": 0.36, "-1": 0.36}, "formation_energy_with_fermi_level_in_mid_gap_eV": -0.08, "growth_for_these_energies": {"favours_the_defect": "most", "chemical_potentials_from_elements_at_0_K_eV": {"Al": -0.78, "Ge": -0.05}, "in_equilibrium_with": ["solid Ru₂Al₃ from the Materials Project"]}}, "structure": {"cell": {"a": 11.462, "b": 9.248, "c": 5.726}, "sites": [["Ru", "4c", 0, 0.0434, 0.25], ["Ru", "4c", 0, 0.5741, 0.25], ["Ru", "8d", 0.2462, 0.1877, 0.2414], ["Ge", "8d", 0.074, 0.2158, 0.9591], ["Ge", "8d", 0.1344, 0.3989, 0.4025], ["Ge", "8d", 0.1749, 0.0666, 0.5878]], "relaxed_in": "r²SCAN", "starting_structure": "a calculated one from the Materials Project"}, "ground_state": {"method": "r²SCAN", "program": "our DFT code", "energy_above_hull_meV_per_atom": 0, "magnetic_order": "none"}, "notes_on_the_results": {"notes": ["Charges from +1 to −1 were calculated, in a supercell of 80 atoms whose images lie 10.9 Å apart. There, at one mean-value k-point, away from Γ, VASP relaxed 50 defect structures with PBEsol, and then, with r²SCAN, the best at each charge that the defect held. A relaxation stops, often at its first step in the second functional, once it is predicted to gain under 4 meV more in the first or 8 meV in the second, and that gain is counted. One that runs out of steps may have up to 50 meV left. The size correction (after Kumagai and Oba) uses a static permittivity of 57 to 106 by axis, from our DFT code's perturbation theory with r²SCAN. That functional gives this crystal a direct gap of only 0.53 eV, so the permittivity is a rough one, from a coarse k-mesh that avoids the points of high symmetry. Each of three sites of Ge had its own search through the charges. The numbers here are for the site Ge3, on which the defect costs least in r²SCAN, to within 0.05 eV, at a charge of −1.", "Aligned by the mean electrostatic potential, HSE06's valence-band top lies 0.12 eV below r²SCAN's, and its conduction-band bottom 0.21 eV above r²SCAN's, whose gap is 0.54 eV with the supercell's settings. Unless it is said below, a deep level stays put while those edges move, so its depth changes by that edge's shift.", "With r²SCAN, VASP also relaxed the states that are stable or nearly so in a larger supercell, of 160 atoms whose images lie 14.7 Å apart, and corrected them likewise. That changed their energies by −0.01 eV at −1. The results include those changes, while the structures and any other state's energy are the first cell's. Counting from the valence-band top, the first cell alone gave (0/−1) shallow, under 0.01 eV from the valence-band top by a hydrogen-like model.", "The level (0/−1) is shallow: no deeper state of its hole was found by a search that began in PBEsol, and a hydrogen-like model with a calculated band mass of 0.26 free-electron masses binds it by under 0.01 eV.", "At a charge of −1, it has 5 Ru at 2.44 to 2.78 Å and 4 Ge at 2.73 to 2.91 Å, where Ge had 5 Ru at 2.42 to 2.79 Å and 4 Ge at 2.79 to 2.95 Å.", "The levels on the other sites are only for information, and are from r²SCAN's energies in the first supercell, counted from HSE06's valence-band top. On Ge1 it costs 0.19 eV more in mid-gap, and has (0/−1) shallow, under 0.01 eV from the valence-band top by a hydrogen-like model. On Ge2 it costs 0.28 eV more in mid-gap, and has (0/−1) shallow, under 0.01 eV from the valence-band top by a hydrogen-like model.", "With the Fermi level less than 0.51 eV below the conduction-band bottom its energy is below zero, so it would form until it had pushed the Fermi level back."]}, "run_times": {"this_property": ["Our DFT code, r²SCAN single point (40 atoms, 16 k-points): 32 s on 4 vCPUs (AMD EPYC).", "Our DFT code, HSE06 single point with band energies (40 atoms, 16 k-points, bands at 4 k-points): 6.2 min on 32 vCPUs (AMD EPYC).", "Our DFT code, r²SCAN single point with band energies (40 atoms, 32 k-points, bands at 4 k-points): 18 s on 16 vCPUs (AMD EPYC).", "Our DFT code, r²SCAN DFPT permittivity and Born charges with their ground state (40 atoms, 16 k-points): 25 min on 16 vCPUs (AMD EPYC).", "Our DFT code, r²SCAN DFPT Γ-point phonons with their ground state (40 atoms, 16 k-points): 6.5 h on 16 vCPUs (AMD EPYC).", "pydefect, finite-size charge corrections, 48 runs: 2 to 3 s each on 4 vCPUs, summing to 1.7 min.", "Its runs, timed or not, include those on the perfect crystal, and any on an element, but not those behind its hull of competing phases."]}}